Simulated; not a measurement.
{"formula": "Y4Rh3Si", "space_group": "Pmm2", "property": "Bader charges", "method": {"name": "r²SCAN, with Bader's analysis of the density", "program": "our DFT code", "known_error": "In our tests on over 100 crystals, our DFT code's and VASP's mean charges of an element differed by 0.01 e in the median, and by about 0.3 e at most, in perchlorates, where our DFT code's match a calculation with all the electrons."}, "notes": ["Sites are numbered by element in the order of the structure's list, and are given only where an element's atoms differ by 0.05 e or more.", "A Bader charge is not an oxidation state: in a salt it's usually smaller, and in an alloy it also counts how the atoms share the space.", "Our own script averages the atoms' charges, and gives any maximum of the density on a bond between two like atoms of a non-metal or metalloid to those atoms.", "Electrons between the atoms, as in an electride, count as an atom's unless the density has a maximum there."], "values": {"mean_charges_e": {"Y": 1.6, "Rh": -1.72, "Si": -1.25}, "charges_of_unlike_sites_e": {"Rh1": -1.71, "Rh2": -1.68, "Rh3": -1.76}, "mean_basin_volumes_Å3": {"Y": 16.1, "Rh": 27.6, "Si": 25.2}}, "structure": {"cell": {"a": 3.927, "b": 4.116, "c": 10.657}, "sites": [["Y", "1a", 0, 0, 0], ["Y", "1b", 0, 0.5, 0.2899], ["Y", "1c", 0.5, 0, 0.504], ["Y", "1d", 0.5, 0.5, 0.7816], ["Rh", "1a", 0, 0, 0.7304], ["Rh", "1b", 0, 0.5, 0.5597], ["Rh", "1c", 0.5, 0, 0.2109], ["Si", "1d", 0.5, 0.5, 0.0764]], "relaxed_in": "r²SCAN", "starting_structure": "a calculated one from the Alexandria database"}, "ground_state": {"method": "r²SCAN", "program": "our DFT code", "energy_above_hull_meV_per_atom": 60, "magnetic_order": "none"}, "run_times": {"this_property": ["Our DFT code, r²SCAN single point with Bader charges (8 atoms, 528 k-points): 42 s on 4 vCPUs (AMD EPYC)."]}}